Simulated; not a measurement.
{"formula": "BaMg2Zn2Sn2", "space_group": "R-3m", "property": "relaxed structure and formation energy", "method": {"name": "r²SCAN", "program": "dft", "known_error": "On alloys and other crystals with few anions or none in our tests, it missed measured formation enthalpies by 0.05 eV per atom and volumes by 1.5% on average. Its competing phases and elements may have used any of our builds. Put on one zero, their energies agreed within 0.13 meV per atom in nine of ten, but about one magnetic run in fifty ended in another state."}, "notes": ["A learned potential took the relaxation's first steps, and DFT finished it. No distortion of lower symmetry was looked for, except any that an order of spins or orbitals brings, so the crystal may be unstable against one.", "The values with spin–orbit coupling rest on a further run, with no atom moved. All the others leave it out.", "The hull is built from a list of measured and predicted phases of these elements, in the same method. Most of those were relaxed by a learned potential and then loosely by DFT, which in a few left the potential's cell as it was.", "The states at the Fermi level are averaged over about 0.1 eV.", "The formation energy is relative to bcc Ba, hcp Mg, hcp Zn and grey Sn.", "Our list of phases has no other structure of this formula, so none was compared.", "r²SCAN puts grey tin, the reference for Sn, about 0.1 eV per atom too far below white tin, the metal (against the real difference in Mehl et al., arXiv:2010.07168). So a metal's formation energy can be about 0.1 eV too high for each Sn atom, as our fit to measured intermetallics also finds, with a wide scatter. That changes its energy above the hull only where elemental Sn is a competing phase."], "structure": {"cell": {"a": 4.701, "c": 27.41}, "sites": [["Ba", "3a", 0, 0, 0], ["Mg", "6c", 0, 0, 0.1399], ["Zn", "6c", 0, 0, 0.4523], ["Sn", "6c", 0, 0, 0.2491]], "relaxed_in": "r²SCAN", "before_relaxation": {"source": "a calculated one from the Alexandria database", "space_group": "R-3m", "cell": {"a": 4.757, "c": 27.32}, "sites": [["Ba", "3a", 0, 0, 0], ["Mg", "6c", 0, 0, 0.1396], ["Zn", "6c", 0, 0, 0.4509], ["Sn", "6c", 0, 0, 0.25]]}}, "values": {"formation_energy_eV_per_atom": -0.351, "energy_above_hull_meV_per_atom": 91, "cohesive_energy_eV_per_atom": 2.48, "band_gap_eV": 0.0, "states_at_fermi_level_per_eV_per_atom": 0.21, "unenhanced_sommerfeld_coefficient_mJ_per_K2_per_mol_of_atoms": 0.49, "density_g_per_cm3": 5.26, "volume_Å3_per_atom": 24.98, "magnetic_order": "none", "formation_energy_with_spin_orbit_eV_per_atom": -0.352, "band_gap_with_spin_orbit_eV": 0.0, "states_at_fermi_level_with_spin_orbit_per_eV_per_atom": 0.21, "dimensions_of_bonding": 3, "is_polar": false, "nearest_neighbours_Å": {"Zn–Zn": 2.61, "Mg–Zn": 2.77, "Zn–Sn": 2.88, "Ba–Sn": 3.56}, "neighbours": {"Ba": "6 Sn at 3.56 Å and 2 Mg at 3.83 Å", "Mg": "3 Zn at 2.77 Å, 4 Sn (1 at 2.99 and 3 at 3.11 Å), 3 Mg at 3.09 Å and 1 Ba at 3.83 Å [3 more Zn at 3.40 Å]", "Zn": "1 Zn at 2.61 Å, 3 Mg at 2.77 Å and 3 Sn at 2.88 Å", "Sn": "3 Zn at 2.88 Å, 4 Mg (1 at 2.99 and 3 at 3.11 Å) and 3 Ba at 3.56 Å"}, "lowest_mixture_of_other_formulas": [{"formula": "BaMgZnSn2", "space_group": "P4/nmm", "share_of_atoms": 0.476, "formation_energy_eV_per_atom": -0.54, "structure_is_from": "our own calculations"}, {"formula": "MgZn2", "space_group": "P6_3/mmc", "share_of_atoms": 0.286, "formation_energy_eV_per_atom": -0.165, "structure_is_from": "the Materials Project"}, {"formula": "BaMg2Sn2", "space_group": "P4/nmm", "share_of_atoms": 0.238, "formation_energy_eV_per_atom": -0.578, "structure_is_from": "the Materials Project"}], "energy_above_that_mixture_meV_per_atom": 91}, "notes_on_the_results": {"notes": ["No moments survive from a start with parallel spins.", "Its electrons could fill whole bands, but these overlap the next by at least 1.12 eV."]}, "run_times": {"relaxation_and_ground_state": ["The learned potential PET-MAD, first guess at the structure, which DFT may not use (7 atoms): 10 s on 4 vCPUs (AMD EPYC).", "r²SCAN single point, 4 runs (7 atoms): from 6 s (242 k-points, light settings) to 12 s (242 k-points, spin-polarised, light settings) on 4 vCPUs, summing to 38 s.", "r²SCAN relaxation (7 atoms, 256 k-points, 5 steps): 21 s on 4 vCPUs (AMD EPYC).", "r²SCAN relaxation (7 atoms, 578 k-points, 4 steps): 8 s on 16 vCPUs (AMD EPYC).", "r²SCAN single point with band energies (7 atoms, 338 k-points, bands at 154 k-points): 10 s on 16 vCPUs (AMD EPYC).", "r²SCAN single point with density of states (7 atoms, 108 k-points, 864-point k-mesh for the density of states): 13 s on 4 vCPUs (AMD EPYC).", "r²SCAN+SOC single point with density of states (7 atoms, 108 k-points, 864-point k-mesh for the density of states): 17 s on 16 vCPUs (AMD EPYC).", "Together these used 15 vCPU-minutes."]}}